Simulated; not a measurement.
{"formula": "CePd2Zn3", "space_group": "P6/mmm", "property": "orbital make-up of the electronic states", "method": {"name": "r²SCAN, with Löwdin's projections of the states", "program": "our DFT code", "known_error": "In our tests on 61 crystals, our DFT code and VASP agreed within 0.05 eV on a centre and 1 point on a share nine times in ten, but another choice of orbitals often changes a share by 10 to 60% of itself, and typically moves a centre by 0.1 eV, or by 0.3 for an early metal's d and 0.7 for a metal's p."}, "notes": ["Our DFT code projects the states on free atoms' orbitals, made orthogonal by Löwdin's method, and our own script averages over energy, so counts and shares are approximate.", "A shell's centre is the mean energy of the middle 80% of its filled states, over all its element's atoms, and its marks are the means around their 10% and 90% points. Its count includes its share of the bonds, so a formally empty shell has one too.", "In our tests against measurement (in arXiv:1505.05245 and arXiv:2007.11150), r²SCAN put the d states of Zn and Cd 1.6 to 3.2 eV too high.", "Energies are from the Fermi level, and states are counted down to −12 eV, or −17 for Ce 5d and Zn 3d. A shell may have gaps between its marks, so its centre is a mean and needn't be a level. Weight in a distant band can pull a mark far out, and the centre too.", "Densities of states are of both spins, and are converged to about 5%, except beside narrow peaks and in dips. Those at the Fermi level are averaged over about 0.1 eV, so beside a steep edge they take in its tail.", "The rest of the states lies in shells that aren't named, such as most elements' outer s, or in no orbital, as between the atoms. Most metals' empty p shells aren't projected on, so their neighbours' counts and shares take in part of that weight.", "The d shell of Ce is wide enough to take in part of the neighbours' states, so its weight in the filled states and at the Fermi level can be too high.", "These states are calculated without spin–orbit coupling, which would split Ce 4f.", "The remaining notes are on the crystal's structure and ground state.", "r²SCAN leaves the 4f electron of trivalent Ce at the Fermi level, which can make an insulator a metal. A partly filled 4f shell has several states in r²SCAN, and a calculation can end in one that is up to 0.1 eV per atom above the lowest.", "r²SCAN can give a metal moments that are too large, or that the real one lacks, and can choose the wrong order."], "caution": "The crystal's structure or ground state is in some doubt; see the notes after the results.", "structure": {"cell": {"a": 5.348, "c": 4.291}, "sites": [["Ce", "1a", 0, 0, 0], ["Pd", "2c", "1/3", "2/3", 0], ["Zn", "3g", 0.5, 0, 0.5]], "relaxed_in": "r²SCAN", "starting_structure": "a calculated one from the Materials Project"}, "values": {"filled_shells": {"Ce 5d": {"electrons_per_atom": 2.5, "centre_eV": -2.33, "lower_mark_eV": -6.0, "upper_mark_eV": -0.2}, "Ce 4f": {"electrons_per_atom": 1.1, "centre_eV": -0.37, "lower_mark_eV": -2.1, "upper_mark_eV": -0.1}, "Pd 4d": {"electrons_per_atom": 9.4, "centre_eV": -3.28, "lower_mark_eV": -4.8, "upper_mark_eV": -2.1}, "Zn 3d": {"electrons_per_atom": 10.0, "centre_eV": -7.41, "lower_mark_eV": -7.9, "upper_mark_eV": -7.0}}, "states_at_the_fermi_level_per_eV_per_atom": 0.7, "mean_states_per_eV_per_atom_in_ranges_from_the_fermi_level": {"−1.5 to 0 eV": 0.49, "−0.3 to 0 eV": 0.87, "0 to 0.3 eV": 0.65, "0 to 1.5 eV": 1.02}, "shares_at_the_fermi_level_percent": {"Ce 5d": 32, "Ce 4f": 19, "Pd 4d": 11, "Zn 3d": 1, "the rest": 37}, "states_at_the_fermi_level_per_eV_per_atom_of_its_element": {"Ce 5d": 1.37, "Ce 4f": 0.82, "Pd 4d": 0.22, "Zn 3d": 0.013}}, "ground_state": {"method": "r²SCAN", "program": "our DFT code", "energy_above_hull_meV_per_atom": 0, "magnetic_order": "ferromagnetic", "kind_of_order_is_decided_in_this_method": false}, "notes_on_the_results": {"notes": ["Within 1.5 eV of the Fermi level the density of states, per eV and atom and averaged over about 0.1 eV, is highest (2.73) at the upper end of that range. Within 1.5 eV of the Fermi level it is lowest (0.21) at −1.25 eV.", "The remaining notes are on the crystal's structure and ground state.", "The magnetic order is undecided, since the lowest states are too close to rank with confidence."]}, "run_times": {"this_property": ["Our DFT code, r²SCAN single point with density of states, 2 runs (12 atoms, 1,260-point k-mesh for the density of states, spin-polarised): 87 s (224 k-points) and 3.5 min (780 k-points) on 16 vCPUs (AMD EPYC)."]}}